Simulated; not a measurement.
{"formula": "MgZnO2", "space_group": "R-3m", "property": "spin–orbit splittings at the band edges", "method": {"name": "r²SCAN with spin–orbit coupling", "program": "dft", "known_error": "In our tests on 11 semiconductors with no atom heavier than tellurium, r²SCAN's split-off energies were typically 5% under the measured ones (in Carrier and Wei, arXiv:cond-mat/0403409), while its gaps are usually too narrow, and its spin splittings have had only one test against measurement (Sakano et al., arXiv:1205.3005)."}, "notes": ["The bands, and so the gap, were made self-consistent with spin–orbit coupling, with no atom moved.", "The crystal has an inversion, which with time reversal keeps every level twofold, so no band's spins are split.", "Coordinates of k are in the reciprocal axes of the conventional cell.", "The remaining notes are on the crystal's structure and ground state.", "The gap of an oxide of Zn, Cd, In or tetravalent Sn in r²SCAN is often half the real one."], "structure": {"cell": {"a": 3.152, "c": 16.797}, "sites": [["Mg", "3a", 0, 0, 0], ["Zn", "3b", 0, 0, 0.5], ["O", "6c", 0, 0, 0.3962]], "relaxed_in": "r²SCAN", "starting_structure": "a calculated one from the Alexandria database"}, "values": {"r²SCAN_gap_without_the_coupling_eV": 2.47, "r²SCAN_gap_with_the_coupling_eV": 2.45, "valence_top_at": "zone-boundary point k = (0, 0, 1.5)", "conduction_bottom_at": "Γ", "valence_spin_splitting_meV": 0, "valence_spin_splitting_coefficient_α_eV_Å": 0, "conduction_spin_splitting_meV": 0, "conduction_spin_splitting_coefficient_α_eV_Å": 0}, "measured": ["Measured on Mg0.5Zn0.5O (alloy): band gap 4.5 eV (film, metastable solid solution)."], "ground_state": {"method": "r²SCAN", "program": "dft", "energy_above_hull_meV_per_atom": 266, "magnetic_order": "none"}, "notes_on_the_results": {"notes": ["Without the coupling, neither edge is a threefold level that lies clear of the other bands, so no split-off energy is given.", "The remaining notes are on the crystal's structure and ground state.", "Another structure of this formula, one from the Materials Project in space group R-3m too but 21% smaller in volume, lies 216 meV per atom below the crystal."]}, "run_times": {"this_property": ["r²SCAN+SOC single point with band energies (4 atoms, 196 k-points, with a search for the band edges over many further k-points): 9 s on 4 vCPUs (AMD EPYC)."]}}